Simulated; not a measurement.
{"formula": "MgAg", "space_group": "Pm-3m", "property": "plasma frequency and Fermi velocity", "method": {"name": "r²SCAN", "program": "The DFT code and BoltzTraP2 26.3.1", "known_error": "In our tests on 28 metals, its plasma frequencies missed the measured ones by 13% in the median and were mostly too high, most of all in the magnets Fe and FeSn, at 1.7 and 2.6 times the measured."}, "notes": ["BoltzTraP2 interpolated the bands from 204 irreducible k-points. The sums over the Fermi surface are at 300 K, without spin–orbit coupling. The plasma frequency is Drude's, unscreened. All electrons are taken to have one mean free path λ, which isn't calculated. Correlations that make electrons heavier are left out."], "structure": {"cell": {"a": 3.304}, "sites": [["Mg", "1a", 0, 0, 0], ["Ag", "1b", 0.5, 0.5, 0.5]], "relaxed_in": "r²SCAN", "starting_structure": "a measured one from the Crystallography Open Database"}, "values": {"plasma_frequency_eV": 8.63, "rms_fermi_velocity_1e5_m_per_s": 13.8, "resistivity_times_mean_free_path_1e-16_ohm_m2": 9.25}, "ground_state": {"method": "r²SCAN", "program": "dft", "energy_above_hull_meV_per_atom": 0, "magnetic_order": "none"}, "run_times": {"this_property": ["r²SCAN single point with band energies, 3 runs (2 atoms, 1,372 k-points): from 2 s (bands at 85 k-points) to 7 s (bands at 320 k-points) on 4 vCPUs, summing to 11 s.", "BoltzTraP2, band interpolation and Boltzmann transport, 2 runs (2 atoms, 2 bands): 5 s (85 irreducible k-points) and 6 s (204 irreducible k-points) on 4 vCPUs (Intel Xeon).", "Together these used 88 vCPU-seconds."]}}